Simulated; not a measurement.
{"material": "amorphous BGaO₃ on GaN", "family": "amorphous insulators on GaN and silicon carbide", "design": {"channel": "GaN", "host": "B", "guest": "Ga", "share": 0.5, "nitrogen": 0}, "what": "one periodic stack of amorphous BGaO₃ and GaN(0001), with two interfaces", "formula": "Ga147B27H18N120O90", "method": "Quenched from the melt with the learned potential PET-MAD, and partly relaxed in r²SCAN with the channel's inner planes held. The barriers use this stack's line-up, HSE06 edges for the channel, and dielectric-dependent PBE0 edges for the vibrating glass. The channel is two mirrored halves, whose backs are capped with hydrogen and face each other across a gap.", "check_against_measurements": {"summary": "Barriers for holes were compared with 18 photoemission values from three groups, mostly of simple oxides on GaN. A change of insulator within one group's values was 0.63 eV off, against 1.03 eV for predicting no change, but among the metal oxides alone it was hardly better than predicting no change. Barriers for electrons failed the same check (1.6 eV off, no better than no change), and oxynitrides, the interface's own dipole and the other properties are unchecked.", "properties": {"barrier for holes": {"bar": "missed, with an error in a change of 0.63 eV, where 0.5 was allowed and predicting no change gives 1.03", "least_change_taken_as_resolved": "0.65 eV"}}, "failed": {"barrier for electrons": "an error in a change of 1.63 eV, against a bar of 0.50 and 1.60 for predicting no change"}}, "known_limit": "Against 12 measured cases on GaN and SiC, ten of this method's conduction edges were within about 0.8 eV, as often high as low. MgO's was about 3 eV too low, and that of an oxide of Al and Ti 1.5 eV too high. So a change in the barrier for electrons between insulators was no better than predicting none.", "caveats": ["By our own rule, a cell is partly crystallised if its cations' strongest Bragg peak is over half a perfect crystal's. Glassy ones have 0.15 to 0.4 of it, and some lie between.", "The hybrid's gaps of these glasses can miss those of real films by about 2 eV either way. Silica's is 9.9 eV against a measured 8.9 (Afanas'ev and Stesmans, 2000), and MgO's barriers on GaN are 2.3 eV for holes and 0.1 for electrons, against a measured 1.2 and 2.8 (Supardan and colleagues, 2019)."], "against_photoemission": "This very pair wasn't compared. In the check's Ga₂O₃ on GaN, the insulator's conduction edge over the channel's valence edge is 0.38 eV below one group's measured value, and the barrier for holes is within 0.1 eV of one group's measured value. This design may miss by another amount.", "quench_ps": 13.8, "partly_crystallised": false, "strongest_bragg_peak_of_the_cations": 0.172, "barriers_ev": {"electrons": 3.079, "holes": 0.708}, "r2scan_gap_at_one_k_point_ev": 0.912, "largest_force_left_ev_angstrom": 0.29, "structure_from_learned_potential": {"lattice_angstrom": [[9.567, 5.524, 0.0], [-9.567, 5.524, 0.0], [0.0, 0.0, 49.135]], "sites_fractional": [["Ga", 0.0067, 0.5016, 0.5711], ["Ga", 0.1598, 0.8294, 0.5699], ["Ga", 0.0035, 0.0092, 0.5721], ["Ga", 0.1658, 0.3318, 0.5717], ["Ga", 0.3294, 0.6724, 0.57], ["Ga", 0.3357, 0.1703, 0.5697], ["Ga", 0.5041, 0.5044, 0.5704], ["Ga", 0.6634, 0.8348, 0.5715], ["Ga", 0.5054, 0.0051, 0.5694], ["Ga", 0.6688, 0.3351, 0.5702], ["Ga", 0.8356, 0.6721, 0.5693], ["Ga", 0.8381, 0.1745, 0.571], ["N", 0.165, 0.6688, 0.5561], ["N", 0.3316, 0.9985, 0.5594], ["N", 0.1709, 0.1705, 0.5571], ["N", 0.334, 0.5039, 0.56], ["N", 0.4993, 0.8343, 0.5573], ["N", 0.5026, 0.3369, 0.5574], ["N", 0.6688, 0.6716, 0.5576], ["N", 0.8316, 0.0022, 0.5594], ["N", 0.6702, 0.1714, 0.5567], ["N", 0.8381, 0.5038, 0.5592], ["N", 0.0006, 0.8413, 0.5577], ["N", 0.0044, 0.3369, 0.557], ["Ga", 0.1662, 0.6666, 0.5173], ["Ga", 0.3329, 0.9995, 0.5184], ["Ga", 0.1668, 0.1672, 0.518], ["Ga", 0.3328, 0.5, 0.5188], ["Ga", 0.5002, 0.8331, 0.5179], ["Ga", 0.5005, 0.3338, 0.5179], ["Ga", 0.6668, 0.6676, 0.5179], ["Ga", 0.8331, 0.0003, 0.5189], ["Ga", 0.6678, 0.1675, 0.5177], ["Ga", 0.8345, 0.5002, 0.5185], ["Ga", 0.0004, 0.8352, 0.518], ["Ga", 0.0006, 0.3338, 0.518], ["N", 0.0, 0.5, 0.5051], ["N", 0.1667, 0.8333, 0.5051], ["N", 0.0, 0.0, 0.5051], ["N", 0.1667, 0.3333, 0.5051], ["N", 0.3333, 0.6667, 0.5051], ["N", 0.3333, 0.1667, 0.5051], ["N", 0.5, 0.5, 0.5051], ["N", 0.6667, 0.8333, 0.5051], ["N", 0.5, 0.0, 0.5051], ["N", 0.6667, 0.3333, 0.5051], ["N", 0.8333, 0.6667, 0.5051], ["N", 0.8333, 0.1667, 0.5051], ["Ga", 0.0, 0.5, 0.4653], ["Ga", 0.1667, 0.8333, 0.4653], ["Ga", 0.0, 0.0, 0.4653], ["Ga", 0.1667, 0.3333, 0.4653], ["Ga", 0.3333, 0.6667, 0.4653], ["Ga", 0.3333, 0.1667, 0.4653], ["Ga", 0.5, 0.5, 0.4653], ["Ga", 0.6667, 0.8333, 0.4653], ["Ga", 0.5, 0.0, 0.4653], ["Ga", 0.6667, 0.3333, 0.4653], ["Ga", 0.8333, 0.6667, 0.4653], ["Ga", 0.8333, 0.1667, 0.4653], ["N", 0.1667, 0.6667, 0.4523], ["N", 0.3333, 1.0, 0.4523], ["N", 0.1667, 0.1667, 0.4523], ["N", 0.3333, 0.5, 0.4523], ["N", 0.5, 0.8333, 0.4523], ["N", 0.5, 0.3333, 0.4523], ["N", 0.6667, 0.6667, 0.4523], ["N", 0.8333, 1.0, 0.4523], ["N", 0.6667, 0.1667, 0.4523], ["N", 0.8333, 0.5, 0.4523], ["N", 0.0, 0.8333, 0.4523], ["N", 1.0, 0.3333, 0.4523], ["Ga", 0.1667, 0.6667, 0.4125], ["Ga", 0.3333, 1.0, 0.4125], ["Ga", 0.1667, 0.1667, 0.4125], ["Ga", 0.3333, 0.5, 0.4125], ["Ga", 0.5, 0.8333, 0.4125], ["Ga", 0.5, 0.3333, 0.4125], ["Ga", 0.6667, 0.6667, 0.4125], ["Ga", 0.8333, 1.0, 0.4125], ["Ga", 0.6667, 0.1667, 0.4125], ["Ga", 0.8333, 0.5, 0.4125], ["Ga", 0.0, 0.8333, 0.4125], ["Ga", 1.0, 0.3333, 0.4125], ["N", 0.0, 0.5, 0.3994], ["N", 0.1667, 0.8333, 0.3994], ["N", 0.0, 0.0, 0.3994], ["N", 0.1667, 0.3333, 0.3994], ["N", 0.3333, 0.6667, 0.3994], ["N", 0.3333, 0.1667, 0.3994], ["N", 0.5, 0.5, 0.3994], ["N", 0.6667, 0.8333, 0.3994], ["N", 0.5, 0.0, 0.3994], ["N", 0.6667, 0.3333, 0.3994], ["N", 0.8333, 0.6667, 0.3994], ["N", 0.8333, 0.1667, 0.3994], ["Ga", 0.0, 0.5, 0.3596], ["Ga", 0.1667, 0.8333, 0.3596], ["Ga", 0.0, 0.0, 0.3596], ["Ga", 0.1667, 0.3333, 0.3596], ["Ga", 0.3333, 0.6667, 0.3596], ["Ga", 0.3333, 0.1667, 0.3596], ["Ga", 0.5, 0.5, 0.3596], ["Ga", 0.6667, 0.8333, 0.3596], ["Ga", 0.5, 0.0, 0.3596], ["Ga", 0.6667, 0.3333, 0.3596], ["Ga", 0.8333, 0.6667, 0.3596], ["Ga", 0.8333, 0.1667, 0.3596], ["N", 0.1667, 0.6667, 0.3466], ["N", 0.3333, 1.0, 0.3466], ["N", 0.1667, 0.1667, 0.3466], ["N", 0.3333, 0.5, 0.3466], ["N", 0.5, 0.8333, 0.3466], ["N", 0.5, 0.3333, 0.3466], ["N", 0.6667, 0.6667, 0.3466], ["N", 0.8333, 1.0, 0.3466], ["N", 0.6667, 0.1667, 0.3466], ["N", 0.8333, 0.5, 0.3466], ["N", 0.0, 0.8333, 0.3466], ["N", 1.0, 0.3333, 0.3466], ["H", 0.3333, 1.0, 0.3258], ["H", 0.1667, 0.1667, 0.3258], ["H", 0.3333, 0.5, 0.3258], ["H", 0.5, 0.8333, 0.3258], ["H", 0.6667, 0.6667, 0.3258], ["H", 0.6667, 0.1667, 0.3258], ["H", 0.8333, 0.5, 0.3258], ["H", 0.0, 0.8333, 0.3258], ["H", 1.0, 0.3333, 0.3258], ["Ga", 0.0123, 0.5066, 0.0006], ["Ga", 0.1768, 0.8405, 0.0014], ["Ga", 0.0003, 0.9952, 0.9998], ["Ga", 0.1648, 0.3331, 0.0034], ["Ga", 0.3441, 0.6722, 0.9996], ["Ga", 0.3354, 0.1835, 0.9996], ["Ga", 0.494, 0.5108, 0.0013], ["Ga", 0.6682, 0.8329, 0.0025], ["Ga", 0.4945, 0.9907, 0.0012], ["Ga", 0.6678, 0.332, 0.9986], ["Ga", 0.8386, 0.6648, 0.0006], ["Ga", 0.832, 0.1631, 0.0013], ["N", 0.177, 0.6747, 0.0134], ["N", 0.3379, 0.0148, 0.0125], ["N", 0.161, 0.1632, 0.0133], ["N", 0.3258, 0.4972, 0.0155], ["N", 0.5059, 0.8332, 0.0156], ["N", 0.5061, 0.3449, 0.0121], ["N", 0.6715, 0.6662, 0.0129], ["N", 0.8366, 0.9977, 0.0134], ["N", 0.6634, 0.1612, 0.0124], ["N", 0.8387, 0.4973, 0.0121], ["N", 0.005, 0.8329, 0.0132], ["N", 0.9963, 0.3317, 0.0135], ["Ga", 0.1686, 0.6678, 0.053], ["Ga", 0.3343, 0.0026, 0.0527], ["Ga", 0.1658, 0.1654, 0.0532], ["Ga", 0.3328, 0.5002, 0.0541], ["Ga", 0.5002, 0.8329, 0.054], ["Ga", 0.5013, 0.3349, 0.0524], ["Ga", 0.6674, 0.6663, 0.0531], ["Ga", 0.8341, 0.9997, 0.0532], ["Ga", 0.666, 0.1657, 0.0526], ["Ga", 0.8339, 0.4991, 0.0524], ["Ga", 0.0008, 0.8335, 0.053], ["Ga", 0.9992, 0.3332, 0.0533], ["N", 0.0, 0.5, 0.0659], ["N", 0.1667, 0.8333, 0.0659], ["N", 0.0, 0.0, 0.0659], ["N", 0.1667, 0.3333, 0.0659], ["N", 0.3333, 0.6667, 0.0659], ["N", 0.3333, 0.1667, 0.0659], ["N", 0.5, 0.5, 0.0659], ["N", 0.6667, 0.8333, 0.0659], ["N", 0.5, 0.0, 0.0659], ["N", 0.6667, 0.3333, 0.0659], ["N", 0.8333, 0.6667, 0.0659], ["N", 0.8333, 0.1667, 0.0659], ["Ga", 0.0, 0.5, 0.1057], ["Ga", 0.1667, 0.8333, 0.1057], ["Ga", 0.0, 0.0, 0.1057], ["Ga", 0.1667, 0.3333, 0.1057], ["Ga", 0.3333, 0.6667, 0.1057], ["Ga", 0.3333, 0.1667, 0.1057], ["Ga", 0.5, 0.5, 0.1057], ["Ga", 0.6667, 0.8333, 0.1057], ["Ga", 0.5, 0.0, 0.1057], ["Ga", 0.6667, 0.3333, 0.1057], ["Ga", 0.8333, 0.6667, 0.1057], ["Ga", 0.8333, 0.1667, 0.1057], ["N", 0.1667, 0.6667, 0.1187], ["N", 0.3333, 1.0, 0.1187], ["N", 0.1667, 0.1667, 0.1187], ["N", 0.3333, 0.5, 0.1187], ["N", 0.5, 0.8333, 0.1187], ["N", 0.5, 0.3333, 0.1187], ["N", 0.6667, 0.6667, 0.1187], ["N", 0.8333, 1.0, 0.1187], ["N", 0.6667, 0.1667, 0.1187], ["N", 0.8333, 0.5, 0.1187], ["N", 0.0, 0.8333, 0.1187], ["N", 1.0, 0.3333, 0.1187], ["Ga", 0.1667, 0.6667, 0.1586], ["Ga", 0.3333, 1.0, 0.1586], ["Ga", 0.1667, 0.1667, 0.1586], ["Ga", 0.3333, 0.5, 0.1586], ["Ga", 0.5, 0.8333, 0.1586], ["Ga", 0.5, 0.3333, 0.1586], ["Ga", 0.6667, 0.6667, 0.1586], ["Ga", 0.8333, 1.0, 0.1586], ["Ga", 0.6667, 0.1667, 0.1586], ["Ga", 0.8333, 0.5, 0.1586], ["Ga", 0.0, 0.8333, 0.1586], ["Ga", 1.0, 0.3333, 0.1586], ["N", 0.0, 0.5, 0.1716], ["N", 0.1667, 0.8333, 0.1716], ["N", 0.0, 0.0, 0.1716], ["N", 0.1667, 0.3333, 0.1716], ["N", 0.3333, 0.6667, 0.1716], ["N", 0.3333, 0.1667, 0.1716], ["N", 0.5, 0.5, 0.1716], ["N", 0.6667, 0.8333, 0.1716], ["N", 0.5, 0.0, 0.1716], ["N", 0.6667, 0.3333, 0.1716], ["N", 0.8333, 0.6667, 0.1716], ["N", 0.8333, 0.1667, 0.1716], ["Ga", 0.0, 0.5, 0.2114], ["Ga", 0.1667, 0.8333, 0.2114], ["Ga", 0.0, 0.0, 0.2114], ["Ga", 0.1667, 0.3333, 0.2114], ["Ga", 0.3333, 0.6667, 0.2114], ["Ga", 0.3333, 0.1667, 0.2114], ["Ga", 0.5, 0.5, 0.2114], ["Ga", 0.6667, 0.8333, 0.2114], ["Ga", 0.5, 0.0, 0.2114], ["Ga", 0.6667, 0.3333, 0.2114], ["Ga", 0.8333, 0.6667, 0.2114], ["Ga", 0.8333, 0.1667, 0.2114], ["N", 0.1667, 0.6667, 0.2245], ["N", 0.3333, 1.0, 0.2245], ["N", 0.1667, 0.1667, 0.2245], ["N", 0.3333, 0.5, 0.2245], ["N", 0.5, 0.8333, 0.2245], ["N", 0.5, 0.3333, 0.2245], ["N", 0.6667, 0.6667, 0.2245], ["N", 0.8333, 1.0, 0.2245], ["N", 0.6667, 0.1667, 0.2245], ["N", 0.8333, 0.5, 0.2245], ["N", 0.0, 0.8333, 0.2245], ["N", 1.0, 0.3333, 0.2245], ["H", 0.3333, 1.0, 0.2452], ["H", 0.1667, 0.1667, 0.2452], ["H", 0.3333, 0.5, 0.2452], ["H", 0.5, 0.8333, 0.2452], ["H", 0.6667, 0.6667, 0.2452], ["H", 0.6667, 0.1667, 0.2452], ["H", 0.8333, 0.5, 0.2452], ["H", 0.0, 0.8333, 0.2452], ["H", 1.0, 0.3333, 0.2452], ["O", 0.327, 0.2658, 0.9666], ["O", 0.4763, 0.108, 0.798], ["Ga", 0.3942, 0.3416, 0.7245], ["O", 0.2476, 0.3195, 0.7025], ["O", 0.8682, 0.3678, 0.6487], ["O", 0.6539, 0.3164, 0.6078], ["B", 0.5631, 0.0014, 0.671], ["B", 0.0847, 0.1626, 0.6238], ["Ga", 0.1015, 0.0106, 0.8681], ["O", 0.8885, 0.7185, 0.8747], ["O", 0.2587, 0.2956, 0.8167], ["O", 0.1066, 0.0054, 0.6861], ["O", 0.7158, 0.2014, 0.8378], ["B", 0.542, 0.6988, 0.7668], ["Ga", 0.3003, 0.4236, 0.7859], ["O", 0.0246, 0.7171, 0.7952], ["O", 0.3092, 0.7261, 0.6061], ["B", 0.2776, 0.2173, 0.9052], ["O", 0.9904, 0.9654, 0.9606], ["B", 0.118, 0.4614, 0.7542], ["O", 0.5416, 0.7898, 0.787], ["O", 0.5741, 0.9968, 0.7455], ["B", 0.1843, 0.5975, 0.6642], ["O", 0.6649, 0.6524, 0.6617], ["O", 0.4902, 0.8998, 0.8329], ["B", 0.8333, 0.4268, 0.6666], ["O", 0.596, 0.6503, 0.884], ["O", 0.6592, 0.8318, 0.9632], ["Ga", 0.4526, 0.0785, 0.9043], ["O", 0.4744, 0.7108, 0.9291], ["Ga", 0.178, 0.9694, 0.7175], ["O", 0.1567, 0.9916, 0.8357], ["O", 0.4941, 0.8693, 0.6594], ["O", 0.8854, 0.0949, 0.9209], ["Ga", 0.1479, 0.8946, 0.6618], ["O", 0.2, 0.4407, 0.8638], ["B", 0.9721, 0.7462, 0.6207], ["O", 0.5671, 0.0138, 0.6985], ["B", 0.1598, 0.6631, 0.6176], ["O", 0.8473, 0.1252, 0.9648], ["Ga", 0.6705, 0.676, 0.6266], ["O", 0.4564, 0.0181, 0.8702], ["B", 0.0819, 0.4077, 0.9542], ["O", 0.0863, 0.7483, 0.6056], ["B", 0.1322, 0.3303, 0.7118], ["O", 0.3509, 0.1613, 0.9136], ["Ga", 0.6029, 0.0732, 0.813], ["O", 0.5449, 0.5105, 0.6073], ["O", 0.9218, 0.985, 0.8697], ["Ga", 0.0296, 0.8284, 0.9448], ["B", 0.5276, 0.7218, 0.9534], ["O", 0.7977, 0.4915, 0.6824], ["O", 0.2448, 0.8774, 0.6906], ["O", 0.6487, 0.4332, 0.9272], ["O", 0.8538, 0.2259, 0.6069], ["O", 0.1496, 0.4347, 0.7291], ["Ga", 0.7815, 0.8048, 0.8817], ["O", 0.362, 0.9209, 0.9262], ["Ga", 0.8409, 0.0855, 0.8832], ["B", 0.5417, 0.5813, 0.8585], ["B", 0.9885, 0.7652, 0.894], ["O", 0.6843, 0.9154, 0.8885], ["B", 0.2487, 0.2954, 0.9502], ["O", 0.402, 0.868, 0.9715], ["O", 0.2225, 0.1985, 0.8786], ["O", 0.4756, 0.4413, 0.8591], ["B", 0.9007, 0.1903, 0.9407], ["O", 0.1515, 0.4675, 0.6576], ["Ga", 0.4854, 0.8464, 0.6236], ["Ga", 0.7823, 0.6067, 0.9297], ["Ga", 0.4546, 0.7221, 0.8188], ["O", 0.2035, 0.1723, 0.6414], ["B", 0.2765, 0.1167, 0.6291], ["B", 0.2861, 0.7838, 0.6995], ["Ga", 0.0218, 0.351, 0.6318], ["O", 0.0989, 0.3597, 0.7749], ["O", 0.0191, 0.0877, 0.7907], ["O", 0.9732, 0.6851, 0.9176], ["B", 0.2574, 0.1471, 0.7554], ["O", 0.0287, 0.0363, 0.6083], ["O", 0.3144, 0.2947, 0.7603], ["Ga", 0.9338, 0.2056, 0.7899], ["O", 0.2644, 0.071, 0.7799], ["B", 0.0025, 0.0702, 0.7619], ["Ga", 0.5224, 0.3509, 0.6244], ["Ga", 0.8244, 0.9331, 0.943], ["Ga", 0.2903, 0.3525, 0.8534], ["O", 0.3875, 0.7724, 0.8725], ["B", 0.4428, 0.9002, 0.8596], ["O", 0.8894, 0.0743, 0.7529], ["O", 0.3289, 0.1351, 0.7318], ["O", 0.1172, 0.5753, 0.7623], ["O", 0.5133, 0.3403, 0.6596], ["Ga", 0.5106, 0.7593, 0.8939], ["O", 0.0954, 0.9006, 0.8975], ["O", 0.5651, 0.4592, 0.7152], ["O", 0.2344, 0.287, 0.923], ["O", 0.0717, 0.5221, 0.6072], ["O", 0.1664, 0.3484, 0.9636], ["O", 0.9992, 0.1733, 0.6455], ["Ga", 0.1775, 0.1066, 0.8088], ["O", 0.871, 0.6768, 0.9638], ["O", 0.8966, 0.2509, 0.8691], ["B", 0.5066, 0.9452, 0.722], ["O", 0.0882, 0.8159, 0.7374], ["O", 0.6464, 0.773, 0.7488], ["Ga", 0.6223, 0.4942, 0.6807], ["O", 0.4487, 0.5593, 0.767], ["O", 0.0116, 0.2318, 0.701], ["O", 0.2358, 0.6536, 0.6893], ["O", 0.6305, 0.1237, 0.6575], ["O", 0.6165, 0.7935, 0.6091], ["O", 0.3096, 0.8784, 0.7819], ["O", 0.1685, 0.6855, 0.6457], ["O", 0.8004, 0.7858, 0.9211], ["O", 0.0663, 0.605, 0.8361], ["Ga", 0.6905, 0.1834, 0.6242], ["O", 0.9804, 0.7782, 0.6466], ["Ga", 0.1317, 0.4786, 0.8343], ["B", 0.3247, 0.8866, 0.9514], ["O", 0.107, 0.0767, 0.7467], ["O", 0.9579, 0.3128, 0.8229], ["B", 0.3569, 0.0141, 0.786], ["O", 0.3629, 0.1993, 0.6074], ["O", 0.6206, 0.2056, 0.9187], ["O", 0.9759, 0.3307, 0.9367], ["O", 0.3739, 0.8259, 0.7215], ["O", 0.1338, 0.2965, 0.6082], ["O", 0.8433, 0.7004, 0.6074], ["B", 0.6436, 0.3106, 0.936], ["B", 0.8504, 0.2533, 0.8433], ["O", 0.5528, 0.0142, 0.6055], ["O", 0.4528, 0.6226, 0.9734], ["O", 0.2864, 0.5593, 0.8113], ["O", 0.2752, 0.9999, 0.6357], ["B", 0.0456, 0.6629, 0.8156], ["O", 0.665, 0.2949, 0.9631], ["O", 0.1004, 0.5221, 0.9669], ["Ga", 0.6942, 0.951, 0.7606], ["Ga", 0.1504, 0.7536, 0.7637], ["Ga", 0.0941, 0.1638, 0.6771], ["O", 0.5631, 0.6688, 0.8376], ["O", 0.7444, 0.0768, 0.7922], ["O", 0.1909, 0.8609, 0.9623]]}, "structure_after_r2scan": {"lattice_angstrom": [[9.567, 5.524, 0.0], [-9.567, 5.524, 0.0], [0.0, 0.0, 49.135]], "sites_fractional": [["Ga", 0.0049, 0.4993, 0.5711], ["Ga", 0.1574, 0.8267, 0.5703], ["Ga", 0.0014, 0.0066, 0.5721], ["Ga", 0.1631, 0.3291, 0.5719], ["Ga", 0.3278, 0.6703, 0.5702], ["Ga", 0.3324, 0.1672, 0.57], ["Ga", 0.5016, 0.5018, 0.5704], ["Ga", 0.6613, 0.8321, 0.5722], ["Ga", 0.5032, 0.0024, 0.5697], ["Ga", 0.6661, 0.3326, 0.5703], ["Ga", 0.8332, 0.6695, 0.5693], ["Ga", 0.8355, 0.1727, 0.571], ["N", 0.1637, 0.6671, 0.5561], ["N", 0.3296, 0.9962, 0.5594], ["N", 0.1687, 0.1685, 0.5571], ["N", 0.3317, 0.5016, 0.5599], ["N", 0.498, 0.8322, 0.5575], ["N", 0.4997, 0.3341, 0.5574], ["N", 0.6667, 0.6696, 0.5576], ["N", 0.8293, 0.0001, 0.5595], ["N", 0.6676, 0.1691, 0.5567], ["N", 0.8359, 0.5014, 0.5591], ["N", 0.9986, 0.8386, 0.5576], ["N", 0.0024, 0.3348, 0.5569], ["Ga", 0.1661, 0.6665, 0.5175], ["Ga", 0.3326, 0.9992, 0.5187], ["Ga", 0.1666, 0.1671, 0.5181], ["Ga", 0.3324, 0.4997, 0.5191], ["Ga", 0.5001, 0.833, 0.5181], ["Ga", 0.5001, 0.3334, 0.518], ["Ga", 0.6666, 0.6676, 0.5181], ["Ga", 0.8326, 0.9999, 0.5192], ["Ga", 0.6674, 0.1672, 0.5178], ["Ga", 0.8342, 0.4999, 0.5186], ["Ga", 0.0003, 0.835, 0.5182], ["Ga", 0.0005, 0.3336, 0.5181], ["N", 0.0, 0.5, 0.5051], ["N", 0.1667, 0.8333, 0.5051], ["N", 0.0, 0.0, 0.5051], ["N", 0.1667, 0.3333, 0.5051], ["N", 0.3333, 0.6667, 0.5051], ["N", 0.3333, 0.1667, 0.5051], ["N", 0.5, 0.5, 0.5051], ["N", 0.6667, 0.8333, 0.5051], ["N", 0.5, 0.0, 0.5051], ["N", 0.6667, 0.3333, 0.5051], ["N", 0.8333, 0.6667, 0.5051], ["N", 0.8333, 0.1667, 0.5051], ["Ga", 0.0, 0.5, 0.4653], ["Ga", 0.1667, 0.8333, 0.4653], ["Ga", 0.0, 0.0, 0.4653], ["Ga", 0.1667, 0.3333, 0.4653], ["Ga", 0.3333, 0.6667, 0.4653], ["Ga", 0.3333, 0.1667, 0.4653], ["Ga", 0.5, 0.5, 0.4653], ["Ga", 0.6667, 0.8333, 0.4653], ["Ga", 0.5, 0.0, 0.4653], ["Ga", 0.6667, 0.3333, 0.4653], ["Ga", 0.8333, 0.6667, 0.4653], ["Ga", 0.8333, 0.1667, 0.4653], ["N", 0.1667, 0.6667, 0.4523], ["N", 0.3333, 1.0, 0.4523], ["N", 0.1667, 0.1667, 0.4523], ["N", 0.3333, 0.5, 0.4523], ["N", 0.5, 0.8333, 0.4523], ["N", 0.5, 0.3333, 0.4523], ["N", 0.6667, 0.6667, 0.4523], ["N", 0.8333, 1.0, 0.4523], ["N", 0.6667, 0.1667, 0.4523], ["N", 0.8333, 0.5, 0.4523], ["N", 0.0, 0.8333, 0.4523], ["N", 1.0, 0.3333, 0.4523], ["Ga", 0.1667, 0.6667, 0.4125], ["Ga", 0.3333, 1.0, 0.4125], ["Ga", 0.1667, 0.1667, 0.4125], ["Ga", 0.3333, 0.5, 0.4125], ["Ga", 0.5, 0.8333, 0.4125], ["Ga", 0.5, 0.3333, 0.4125], ["Ga", 0.6667, 0.6667, 0.4125], ["Ga", 0.8333, 1.0, 0.4125], ["Ga", 0.6667, 0.1667, 0.4125], ["Ga", 0.8333, 0.5, 0.4125], ["Ga", 0.0, 0.8333, 0.4125], ["Ga", 1.0, 0.3333, 0.4125], ["N", 0.0, 0.5, 0.3994], ["N", 0.1667, 0.8333, 0.3994], ["N", 0.0, 0.0, 0.3994], ["N", 0.1667, 0.3333, 0.3994], ["N", 0.3333, 0.6667, 0.3994], ["N", 0.3333, 0.1667, 0.3994], ["N", 0.5, 0.5, 0.3994], ["N", 0.6667, 0.8333, 0.3994], ["N", 0.5, 0.0, 0.3994], ["N", 0.6667, 0.3333, 0.3994], ["N", 0.8333, 0.6667, 0.3994], ["N", 0.8333, 0.1667, 0.3994], ["Ga", 0.0, 0.5, 0.3596], ["Ga", 0.1667, 0.8333, 0.3596], ["Ga", 0.0, 0.0, 0.3596], ["Ga", 0.1667, 0.3333, 0.3596], ["Ga", 0.3333, 0.6667, 0.3596], ["Ga", 0.3333, 0.1667, 0.3596], ["Ga", 0.5, 0.5, 0.3596], ["Ga", 0.6667, 0.8333, 0.3596], ["Ga", 0.5, 0.0, 0.3596], ["Ga", 0.6667, 0.3333, 0.3596], ["Ga", 0.8333, 0.6667, 0.3596], ["Ga", 0.8333, 0.1667, 0.3596], ["N", 0.1667, 0.6667, 0.3466], ["N", 0.3333, 1.0, 0.3466], ["N", 0.1667, 0.1667, 0.3466], ["N", 0.3333, 0.5, 0.3466], ["N", 0.5, 0.8333, 0.3466], ["N", 0.5, 0.3333, 0.3466], ["N", 0.6667, 0.6667, 0.3466], ["N", 0.8333, 1.0, 0.3466], ["N", 0.6667, 0.1667, 0.3466], ["N", 0.8333, 0.5, 0.3466], ["N", 0.0, 0.8333, 0.3466], ["N", 1.0, 0.3333, 0.3466], ["H", 0.3333, 1.0, 0.3258], ["H", 0.1667, 0.1667, 0.3258], ["H", 0.3333, 0.5, 0.3258], ["H", 0.5, 0.8333, 0.3258], ["H", 0.6667, 0.6667, 0.3258], ["H", 0.6667, 0.1667, 0.3258], ["H", 0.8333, 0.5, 0.3258], ["H", 0.0, 0.8333, 0.3258], ["H", 1.0, 0.3333, 0.3258], ["Ga", 0.0152, 0.5059, 0.0006], ["Ga", 0.172, 0.8388, 0.0013], ["Ga", 0.9947, 0.9925, 0.9981], ["Ga", 0.1661, 0.3284, 0.0041], ["Ga", 0.3319, 0.659, 0.9975], ["Ga", 0.333, 0.1752, 0.9995], ["Ga", 0.4953, 0.5096, 0.0023], ["Ga", 0.6656, 0.829, 0.0011], ["Ga", 0.4894, 0.983, 0.0004], ["Ga", 0.669, 0.3323, 0.9984], ["Ga", 0.8389, 0.6624, 0.0001], ["Ga", 0.8302, 0.1609, 0.9995], ["N", 0.1742, 0.675, 0.0138], ["N", 0.3364, 0.0098, 0.0129], ["N", 0.1594, 0.1579, 0.0133], ["N", 0.325, 0.4939, 0.0161], ["N", 0.5, 0.8246, 0.0143], ["N", 0.5036, 0.3408, 0.0118], ["N", 0.6734, 0.6656, 0.0131], ["N", 0.8326, 0.9961, 0.0127], ["N", 0.6603, 0.1582, 0.011], ["N", 0.8407, 0.4963, 0.0125], ["N", 0.0021, 0.833, 0.0131], ["N", 0.996, 0.3288, 0.0127], ["Ga", 0.1685, 0.6681, 0.053], ["Ga", 0.334, 0.0018, 0.0527], ["Ga", 0.1652, 0.1642, 0.053], ["Ga", 0.3326, 0.5005, 0.0543], ["Ga", 0.4997, 0.8317, 0.0531], ["Ga", 0.5008, 0.3344, 0.0522], ["Ga", 0.6682, 0.667, 0.053], ["Ga", 0.8337, 0.9993, 0.0525], ["Ga", 0.6654, 0.1652, 0.0519], ["Ga", 0.8345, 0.4996, 0.0524], ["Ga", 0.0004, 0.8338, 0.0526], ["Ga", 0.9987, 0.3328, 0.0529], ["N", 0.0, 0.5, 0.0659], ["N", 0.1667, 0.8333, 0.0659], ["N", 0.0, 0.0, 0.0659], ["N", 0.1667, 0.3333, 0.0659], ["N", 0.3333, 0.6667, 0.0659], ["N", 0.3333, 0.1667, 0.0659], ["N", 0.5, 0.5, 0.0659], ["N", 0.6667, 0.8333, 0.0659], ["N", 0.5, 0.0, 0.0659], ["N", 0.6667, 0.3333, 0.0659], ["N", 0.8333, 0.6667, 0.0659], ["N", 0.8333, 0.1667, 0.0659], ["Ga", 0.0, 0.5, 0.1057], ["Ga", 0.1667, 0.8333, 0.1057], ["Ga", 0.0, 0.0, 0.1057], ["Ga", 0.1667, 0.3333, 0.1057], ["Ga", 0.3333, 0.6667, 0.1057], ["Ga", 0.3333, 0.1667, 0.1057], ["Ga", 0.5, 0.5, 0.1057], ["Ga", 0.6667, 0.8333, 0.1057], ["Ga", 0.5, 0.0, 0.1057], ["Ga", 0.6667, 0.3333, 0.1057], ["Ga", 0.8333, 0.6667, 0.1057], ["Ga", 0.8333, 0.1667, 0.1057], ["N", 0.1667, 0.6667, 0.1187], ["N", 0.3333, 1.0, 0.1187], ["N", 0.1667, 0.1667, 0.1187], ["N", 0.3333, 0.5, 0.1187], ["N", 0.5, 0.8333, 0.1187], ["N", 0.5, 0.3333, 0.1187], ["N", 0.6667, 0.6667, 0.1187], ["N", 0.8333, 1.0, 0.1187], ["N", 0.6667, 0.1667, 0.1187], ["N", 0.8333, 0.5, 0.1187], ["N", 0.0, 0.8333, 0.1187], ["N", 1.0, 0.3333, 0.1187], ["Ga", 0.1667, 0.6667, 0.1586], ["Ga", 0.3333, 1.0, 0.1586], ["Ga", 0.1667, 0.1667, 0.1586], ["Ga", 0.3333, 0.5, 0.1586], ["Ga", 0.5, 0.8333, 0.1586], ["Ga", 0.5, 0.3333, 0.1586], ["Ga", 0.6667, 0.6667, 0.1586], ["Ga", 0.8333, 1.0, 0.1586], ["Ga", 0.6667, 0.1667, 0.1586], ["Ga", 0.8333, 0.5, 0.1586], ["Ga", 0.0, 0.8333, 0.1586], ["Ga", 1.0, 0.3333, 0.1586], ["N", 0.0, 0.5, 0.1716], ["N", 0.1667, 0.8333, 0.1716], ["N", 0.0, 0.0, 0.1716], ["N", 0.1667, 0.3333, 0.1716], ["N", 0.3333, 0.6667, 0.1716], ["N", 0.3333, 0.1667, 0.1716], ["N", 0.5, 0.5, 0.1716], ["N", 0.6667, 0.8333, 0.1716], ["N", 0.5, 0.0, 0.1716], ["N", 0.6667, 0.3333, 0.1716], ["N", 0.8333, 0.6667, 0.1716], ["N", 0.8333, 0.1667, 0.1716], ["Ga", 0.0, 0.5, 0.2114], ["Ga", 0.1667, 0.8333, 0.2114], ["Ga", 0.0, 0.0, 0.2114], ["Ga", 0.1667, 0.3333, 0.2114], ["Ga", 0.3333, 0.6667, 0.2114], ["Ga", 0.3333, 0.1667, 0.2114], ["Ga", 0.5, 0.5, 0.2114], ["Ga", 0.6667, 0.8333, 0.2114], ["Ga", 0.5, 0.0, 0.2114], ["Ga", 0.6667, 0.3333, 0.2114], ["Ga", 0.8333, 0.6667, 0.2114], ["Ga", 0.8333, 0.1667, 0.2114], ["N", 0.1667, 0.6667, 0.2245], ["N", 0.3333, 1.0, 0.2245], ["N", 0.1667, 0.1667, 0.2245], ["N", 0.3333, 0.5, 0.2245], ["N", 0.5, 0.8333, 0.2245], ["N", 0.5, 0.3333, 0.2245], ["N", 0.6667, 0.6667, 0.2245], ["N", 0.8333, 1.0, 0.2245], ["N", 0.6667, 0.1667, 0.2245], ["N", 0.8333, 0.5, 0.2245], ["N", 0.0, 0.8333, 0.2245], ["N", 1.0, 0.3333, 0.2245], ["H", 0.3333, 1.0, 0.2452], ["H", 0.1667, 0.1667, 0.2452], ["H", 0.3333, 0.5, 0.2452], ["H", 0.5, 0.8333, 0.2452], ["H", 0.6667, 0.6667, 0.2452], ["H", 0.6667, 0.1667, 0.2452], ["H", 0.8333, 0.5, 0.2452], ["H", 0.0, 0.8333, 0.2452], ["H", 1.0, 0.3333, 0.2452], ["O", 0.3196, 0.2208, 0.9639], ["O", 0.431, 0.0786, 0.7966], ["Ga", 0.3553, 0.3212, 0.7259], ["O", 0.2079, 0.2994, 0.704], ["O", 0.8581, 0.3676, 0.6484], ["O", 0.6436, 0.3094, 0.6076], ["B", 0.5463, 0.0016, 0.6714], ["B", 0.0781, 0.1573, 0.624], ["Ga", 0.0949, 0.0126, 0.8701], ["O", 0.9235, 0.7215, 0.8735], ["O", 0.2367, 0.2856, 0.8175], ["O", 0.0816, 0.9901, 0.6857], ["O", 0.6722, 0.1986, 0.8337], ["B", 0.4931, 0.6725, 0.7658], ["Ga", 0.2569, 0.4011, 0.7857], ["O", 0.9725, 0.6938, 0.7953], ["O", 0.3077, 0.7227, 0.6062], ["B", 0.2896, 0.2268, 0.9026], ["O", 0.9737, 0.9613, 0.9596], ["B", 0.0666, 0.4321, 0.7552], ["O", 0.4751, 0.7638, 0.7834], ["O", 0.5607, 0.9942, 0.7442], ["B", 0.1726, 0.5863, 0.6647], ["O", 0.6504, 0.6299, 0.6619], ["O", 0.4495, 0.879, 0.8331], ["B", 0.8138, 0.4103, 0.6679], ["O", 0.6158, 0.6892, 0.8756], ["O", 0.658, 0.8192, 0.962], ["Ga", 0.4622, 0.0787, 0.9058], ["O", 0.4791, 0.6725, 0.9284], ["Ga", 0.1409, 0.9453, 0.7178], ["O", 0.1359, 0.9828, 0.8372], ["O", 0.4829, 0.8683, 0.6601], ["O", 0.9285, 0.1212, 0.9208], ["Ga", 0.1369, 0.8888, 0.6622], ["O", 0.1364, 0.4043, 0.8631], ["B", 0.9671, 0.7378, 0.6207], ["O", 0.5298, 0.0189, 0.6982], ["B", 0.1584, 0.6571, 0.6177], ["O", 0.8401, 0.1269, 0.9627], ["Ga", 0.6658, 0.6679, 0.6273], ["O", 0.4722, 0.014, 0.8725], ["B", 0.116, 0.4139, 0.9563], ["O", 0.0822, 0.743, 0.6056], ["B", 0.0868, 0.3037, 0.7125], ["O", 0.378, 0.183, 0.9063], ["Ga", 0.5598, 0.0514, 0.8123], ["O", 0.5403, 0.5052, 0.6072], ["O", 0.9055, 0.9719, 0.8717], ["Ga", 0.029, 0.8405, 0.9433], ["B", 0.5313, 0.7013, 0.9531], ["O", 0.7693, 0.4624, 0.685], ["O", 0.2197, 0.8603, 0.6919], ["O", 0.6844, 0.4263, 0.9179], ["O", 0.8485, 0.2276, 0.6065], ["O", 0.0946, 0.4045, 0.7298], ["Ga", 0.8015, 0.7836, 0.881], ["O", 0.3445, 0.9204, 0.9256], ["Ga", 0.8368, 0.0807, 0.8866], ["B", 0.5178, 0.5909, 0.8555], ["B", 0.009, 0.7675, 0.8954], ["O", 0.6926, 0.9319, 0.9063], ["B", 0.2598, 0.2797, 0.9497], ["O", 0.3977, 0.8676, 0.97], ["O", 0.2092, 0.1998, 0.8787], ["O", 0.4376, 0.4617, 0.8654], ["B", 0.9217, 0.2011, 0.9414], ["O", 0.1373, 0.4551, 0.6582], ["Ga", 0.4831, 0.8434, 0.6245], ["Ga", 0.8021, 0.5945, 0.9306], ["Ga", 0.4033, 0.703, 0.8164], ["O", 0.1935, 0.1668, 0.6421], ["B", 0.267, 0.1121, 0.6299], ["B", 0.2672, 0.7709, 0.7002], ["Ga", 0.0121, 0.3444, 0.6317], ["O", 0.0537, 0.3337, 0.7761], ["O", 0.9889, 0.0685, 0.7922], ["O", 0.9936, 0.687, 0.9183], ["B", 0.2146, 0.1216, 0.7557], ["O", 0.0256, 0.0313, 0.6081], ["O", 0.2707, 0.2691, 0.7612], ["Ga", 0.8876, 0.1716, 0.7903], ["O", 0.2195, 0.0437, 0.7802], ["B", 0.9657, 0.0458, 0.7635], ["Ga", 0.5128, 0.3444, 0.6245], ["Ga", 0.8069, 0.9291, 0.9371], ["Ga", 0.2603, 0.3536, 0.8535], ["O", 0.4013, 0.769, 0.8757], ["B", 0.4392, 0.8901, 0.8615], ["O", 0.8509, 0.0509, 0.7556], ["O", 0.2885, 0.1122, 0.7324], ["O", 0.0633, 0.5452, 0.7633], ["O", 0.4954, 0.321, 0.6594], ["Ga", 0.53, 0.7699, 0.8973], ["O", 0.0934, 0.9097, 0.9011], ["O", 0.5253, 0.4369, 0.7154], ["O", 0.2556, 0.2946, 0.9227], ["O", 0.0707, 0.5176, 0.6069], ["O", 0.1874, 0.3404, 0.9646], ["O", 0.9864, 0.1644, 0.6447], ["Ga", 0.1518, 0.0954, 0.8099], ["O", 0.88, 0.6768, 0.9637], ["O", 0.8246, 0.2104, 0.869], ["B", 0.4842, 0.9425, 0.7216], ["O", 0.0445, 0.7881, 0.7363], ["O", 0.6114, 0.7463, 0.7508], ["Ga", 0.5973, 0.4706, 0.6819], ["O", 0.4012, 0.5324, 0.7654], ["O", 0.9712, 0.2038, 0.7003], ["O", 0.2196, 0.6407, 0.69], ["O", 0.6291, 0.1217, 0.6577], ["O", 0.6137, 0.7885, 0.6098], ["O", 0.2592, 0.8477, 0.7814], ["O", 0.1658, 0.6776, 0.6457], ["O", 0.8057, 0.7696, 0.92], ["O", 0.0044, 0.5645, 0.8343], ["Ga", 0.6856, 0.1815, 0.6245], ["O", 0.9726, 0.765, 0.6467], ["Ga", 0.0778, 0.4455, 0.8326], ["B", 0.3156, 0.8872, 0.9512], ["O", 0.0647, 0.0501, 0.7471], ["O", 0.9113, 0.2735, 0.8234], ["B", 0.3092, 0.9838, 0.7856], ["O", 0.352, 0.1934, 0.6076], ["O", 0.6099, 0.1847, 0.9285], ["O", 0.9996, 0.3452, 0.9412], ["O", 0.359, 0.8154, 0.7215], ["O", 0.127, 0.291, 0.6082], ["O", 0.8387, 0.6947, 0.6073], ["B", 0.6595, 0.3189, 0.936], ["B", 0.7966, 0.2244, 0.8423], ["O", 0.5518, 0.0098, 0.6056], ["O", 0.4564, 0.6095, 0.9738], ["O", 0.2374, 0.5346, 0.8113], ["O", 0.2664, 0.9954, 0.6366], ["B", 0.9873, 0.6301, 0.8149], ["O", 0.7002, 0.3649, 0.9626], ["O", 0.1498, 0.5322, 0.9705], ["Ga", 0.6516, 0.9223, 0.7619], ["Ga", 0.0964, 0.7237, 0.764], ["Ga", 0.0684, 0.1479, 0.6774], ["O", 0.5161, 0.644, 0.8315], ["O", 0.6994, 0.0362, 0.7948], ["O", 0.1854, 0.8648, 0.9628]]}, "definitions": "The barrier for holes is the channel's valence edge less the insulator's, and that for electrons is the insulator's conduction edge less the channel's. By our own rule, the glass's valence edge passes over one filled level for every 20 anions, which in oxides usually puts it 0.2 to 0.7 eV under the highest, and with nitrogen can put it further. Its conduction edge passes over up to as many empty levels that are spread over fewer than ten atoms.", "run_times": ["r²SCAN and HSE06 on the channel's crystal (4 atoms): 11 s on 16 vCPUs (Intel Xeon).", "melt, quench and vibrations of the glass with PET-MAD, 6 runs (125 atoms): 2,624 to 2,868 s each on 4 vCPUs (AMD EPYC).", "r²SCAN relaxation of the glass in the DFT code, 6 runs (125 atoms): 252 to 735 s each on 16 vCPUs (AMD EPYC).", "levels of the glass in the DFT code, once with HSE06 and twice with dielectric-dependent PBE0, 6 runs (125 atoms): 274 to 539 s each on 16 vCPUs (AMD EPYC, Intel Xeon).", "melt and quench of the insulator on the channel with PET-MAD, 10 runs (312 atoms): 1,412 to 2,368 s each on 16 vCPUs (AMD EPYC).", "r²SCAN relaxation of the stack in the DFT code, 10 runs (402 atoms): 424 to 1,030 s each on 16 vCPUs (Intel Xeon)."]}